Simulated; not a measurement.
{"material": "amorphous SiO₂/largely crystalline HfO₂ with an oxide layer of 75% Nb and 25% Al", "family": "dipole layers between amorphous silica and largely crystalline hafnia", "design": {"dopant": "Nb", "codopant": "Al", "share": 25}, "added_cations_1e14_per_cm2": {"Al": 1.81, "Nb": 5.44}, "method": "Learned potentials made this structure. NEP89 quenched the two films, and PET-MAD relaxed them, and then, with every mass set to 25 u, melted the middle of the stack at 5000 K, held it at 3200 K for 4.5 ps, cooled it to 1400 K in 9 ps and then to 100 K, and relaxed it. r²SCAN at 500 eV (PAW, Γ point, dipole correction) then relaxed it for up to 12 steps, towards 0.12 eV/Å. Atoms tagged 0 stayed where the potentials put them, and those tagged 2 moved as one body. The undoped stacks' and crystalline oxides' values were calculated beforehand in the DFT code, with the same PAW files. A threshold shift is the vacuum step of a blank, which is the same stack with a layer of HfO₂, less this stack's.", "check_against_measurements": "This method missed its check: for six elements, differences between mean shifts were 0.32 V off, where 0.25 was allowed and predicting no change gives 0.44. That supports a large change's direction, and not its size. The other quantities are unchecked. Measured with Al alone, in other stacks: +40 mV for each 10¹⁴/cm² (Suarez-Segovia et al., IEEE Electron Device Letters), and +0.12 V for 0.56 nm of its oxide (Zheng et al., IEEE Transactions on Electron Devices, 2022). No measured shift was compared for Nb.", "limits": "There is no silicon channel, gate metal or fixed charge, and the layer was put at the interface by hand. The potentials have no explicit long-range electrostatics. PET-MAD's energies favour large dipoles more than r²SCAN's do, so it probably exaggerates differences between layers. The slab's free faces can set its gap. The melt's height is fixed by an assumed volume for each oxide, which the added thickness mostly repeats.", "note": "This is one small glass. Its step scatters from glass to glass by 0.6 to 1.2 V, depending on the layer, so only the mean of many is a prediction. A state's shares are as the DFT code divides it among the atoms, and another division would give other shares.", "zero_of_the_shifts": "The blank only adds HfO₂ to HfO₂, which should shift nothing, yet its vacuum step lies 0.26 ± 0.05 V from that of the stack with no layer, for an unknown cause. So the zero of these shifts is unsure by about that much, and those from the blank were mostly more negative than the measured ones. This layer's mean shift is negative from the blank and positive from the stack with no layer, so the calculation doesn't show which way it moves a threshold.", "threshold_shift_of_all_cells_V": {"mean": -0.023, "standard_error": 0.067, "cells": 127, "mean_from_the_stack_with_no_layer": 0.238}, "r2SCAN": {"vacuum_step_hafnia_less_silica_eV": -2.304, "slab_gap_eV": 3.457, "highest_filled_state_shares": {"Si": 0.01, "O": 0.95, "Hf": 0.0, "Al": 0.01, "Nb": 0.03}, "lowest_empty_state_shares": {"Si": 0.01, "O": 0.32, "Hf": 0.02, "Al": 0.0, "Nb": 0.65}, "threshold_shift_V": 0.329, "largest_force_left_eV_per_angstrom": 0.548, "dopants": {"Al": {"effective_coordination_number": 4.23, "oxygen_bond_angstrom": 1.822, "share_of_its_oxygens_on_Si": 0.12, "share_of_its_oxygens_on_Hf": 0.5}, "Nb": {"effective_coordination_number": 4.43, "oxygen_bond_angstrom": 1.901, "share_of_its_oxygens_on_Si": 0.46, "share_of_its_oxygens_on_Hf": 0.35}}, "Si_O_Si_bridges": 41, "oxygens_on_one_Si": 14, "O_O_bonds": 0}, "structure_from_the_learned_potentials": {"cell_angstrom": [10.5, 10.5, 30.0], "elements": "Si Si O O O Si O Si Si O O Si O O Si O O O O O O Si O O Si Si Si Si O O O Si O O O O Si O Si O O O O O Si O O O Si O O Si O Si O O Si O O O Si O Si O O O O O Si O Si O O O O Hf O Hf O Hf O O Hf O Hf Hf O O Hf O O O Hf O Hf O Hf O O O Hf O Hf O Hf Hf O Hf O O O O O O O O O O O O Hf O O O O Hf Hf O O Hf O O O Hf Hf Hf O Hf O O Hf O O O O Al O Nb O O O O Nb O Al O O O O Nb O O Nb Nb O O Nb O O O", "tags": "01101100010001111011011010111101100111011111110010010011101000001100010021211111222212222112121221111122111221211121212122121212122221222111221111111111111111111111111111", "positions_angstrom": [[5.265, 9.789, 6.516], [7.533, 5.773, 9.536], [0.668, 8.953, 11.73], [4.364, 3.748, 6.92], [8.537, 5.166, 10.644], [0.484, 4.795, 13.656], [2.082, 4.79, 7.571], [4.171, 7.804, 8.529], [0.012, 1.104, 7.242], [2.919, 0.566, 10.174], [4.382, 6.175, 8.248], [0.307, 8.926, 6.251], [2.952, 1.602, 7.725], [7.712, 1.145, 12.321], [9.637, 9.114, 11.291], [1.589, 6.098, 16.44], [4.255, 5.943, 11.444], [5.263, 8.869, 7.893], [9.661, 2.702, 11.09], [9.352, 0.106, 10.742], [6.665, 4.502, 9.041], [1.756, 9.006, 12.928], [1.781, 2.925, 9.467], [0.81, 10.486, 6.354], [6.324, 0.641, 12.998], [8.231, 9.89, 6.488], [0.007, 6.402, 16.093], [5.183, 7.182, 11.035], [2.085, 4.988, 13.645], [0.89, 9.376, 14.275], [0.596, 0.721, 8.74], [4.95, 3.002, 12.608], [9.25, 5.737, 16.952], [3.448, 6.298, 5.88], [4.139, 8.991, 5.589], [5.632, 7.901, 12.425], [3.634, 0.652, 11.654], [7.622, 2.021, 9.808], [2.056, 1.378, 9.058], [7.599, 7.46, 18.668], [9.355, 8.118, 10.064], [5.22, 0.196, 11.832], [6.535, 6.845, 10.228], [3.253, 1.823, 18.588], [9.875, 4.269, 10.685], [3.613, 2.222, 12.069], [1.498, 8.148, 5.46], [10.365, 4.466, 9.047], [8.582, 1.494, 11.004], [6.758, 9.815, 5.829], [2.825, 8.132, 7.67], [6.391, 3.082, 9.799], [8.307, 6.558, 8.34], [2.994, 7.885, 6.063], [4.224, 8.109, 10.1], [2.761, 10.244, 12.655], [0.364, 2.75, 16.062], [8.932, 0.849, 6.879], [10.311, 6.023, 14.5], [9.318, 9.075, 5.562], [3.603, 5.219, 7.14], [0.397, 2.699, 7.132], [4.455, 2.186, 7.527], [5.073, 0.924, 6.69], [5.893, 3.324, 11.313], [0.122, 4.786, 12.06], [5.297, 2.321, 8.926], [10.45, 8.149, 7.669], [1.056, 3.74, 8.241], [2.561, 7.626, 13.037], [9.045, 8.014, 8.499], [8.076, 9.159, 7.921], [2.04, 5.798, 24.48], [5.494, 6.842, 17.399], [9.036, 5.798, 24.477], [9.071, 8.738, 19.346], [5.677, 9.629, 16.854], [3.733, 6.001, 20.326], [10.457, 2.379, 19.489], [7.111, 0.742, 20.448], [9.029, 2.988, 24.536], [2.034, 0.547, 24.486], [0.287, 1.839, 24.114], [0.29, 0.586, 22.531], [9.143, 3.783, 18.666], [9.042, 9.676, 23.017], [9.04, 0.549, 24.488], [0.286, 3.312, 22.728], [3.788, 7.087, 24.113], [5.691, 1.982, 13.652], [5.46, 7.191, 20.223], [5.537, 8.237, 24.54], [7.327, 6.144, 20.409], [5.533, 0.547, 24.473], [1.903, 8.606, 19.011], [7.295, 0.58, 22.53], [2.038, 4.425, 23.009], [7.274, 4.9, 18.663], [2.002, 4.688, 20.89], [3.823, 4.33, 19.09], [5.804, 3.476, 19.227], [5.484, 9.924, 20.8], [9.033, 4.423, 23.011], [7.274, 5.834, 22.53], [0.309, 6.112, 20.446], [3.75, 0.663, 20.282], [0.479, 1.182, 15.725], [5.53, 4.427, 23.013], [2.04, 2.989, 24.537], [3.192, 6.976, 18.507], [2.038, 8.24, 24.539], [8.991, 7.388, 20.834], [2.066, 9.874, 20.722], [5.367, 1.918, 20.436], [7.292, 8.558, 22.728], [9.015, 10.243, 20.889], [5.533, 5.795, 24.491], [5.51, 2.621, 17.461], [3.776, 0.578, 22.525], [7.687, 2.437, 19.492], [5.538, 9.669, 23.01], [5.53, 2.988, 24.537], [2.074, 7.226, 20.66], [3.789, 8.554, 22.72], [0.42, 4.789, 18.917], [3.782, 1.838, 24.106], [1.895, 3.339, 19.282], [3.785, 3.302, 22.712], [3.86, 9.667, 18.69], [7.287, 7.087, 24.115], [0.29, 8.558, 22.718], [0.292, 5.835, 22.526], [7.28, 3.308, 22.718], [0.411, 0.75, 20.472], [0.29, 7.091, 24.108], [2.039, 9.675, 23.011], [3.792, 5.831, 22.529], [5.74, 8.588, 18.695], [10.275, 7.974, 16.299], [9.529, 3.015, 16.926], [7.283, 1.841, 24.109], [9.043, 8.237, 24.54], [8.994, 4.798, 20.75], [7.331, 9.906, 18.976], [1.663, 3.074, 17.065], [3.736, 9.888, 16.754], [4.602, 4.303, 13.417], [3.512, 6.436, 16.567], [1.8, 9.686, 17.116], [7.34, 7.774, 15.43], [3.806, 4.433, 16.267], [6.638, 10.006, 14.122], [3.766, 2.627, 16.815], [7.625, 6.048, 13.184], [7.114, 9.605, 15.792], [2.122, 1.909, 20.757], [8.778, 10.071, 16.194], [0.19, 7.498, 18.934], [5.68, 4.753, 20.876], [7.279, 7.693, 13.407], [0.158, 9.985, 18.953], [3.688, 0.993, 15.936], [0.205, 9.824, 15.955], [7.249, 6.179, 16.753], [6.755, 4.832, 15.86], [8.644, 8.674, 12.506], [3.613, 5.952, 13.268], [3.478, 8.234, 16.164], [4.453, 6.487, 14.799], [0.276, 3.484, 14.604]]}, "structure_after_r2SCAN": {"cell_angstrom": [10.5, 10.5, 30.0], "elements": "Si Si O O O Si O Si Si O O Si O O Si O O O O O O Si O O Si Si Si Si O O O Si O O O O Si O Si O O O O O Si O O O Si O O Si O Si O O Si O O O Si O Si O O O O O Si O Si O O O O Hf O Hf O Hf O O Hf O Hf Hf O O Hf O O O Hf O Hf O Hf O O O Hf O Hf O Hf Hf O Hf O O O O O O O O O O O O Hf O O O O Hf Hf O O Hf O O O Hf Hf Hf O Hf O O Hf O O O O Al O Nb O O O O Nb O Al O O O O Nb O O Nb Nb O O Nb O O O", "tags": "01101100010001111011011010111101100111011111110010010011101000001100010021211111222212222112121221111122111221211121212122121212122221222111221111111111111111111111111111", "positions_angstrom": [[5.265, 9.789, 6.516], [7.505, 5.786, 9.524], [0.724, 9.174, 11.602], [4.364, 3.748, 6.92], [8.496, 5.184, 10.643], [0.345, 4.926, 13.532], [2.082, 4.79, 7.571], [4.171, 7.804, 8.529], [0.012, 1.104, 7.242], [2.958, 0.607, 10.168], [4.382, 6.175, 8.248], [0.307, 8.926, 6.251], [2.952, 1.602, 7.725], [7.804, 1.35, 12.365], [9.671, 9.236, 11.218], [1.28, 6.584, 16.4], [4.281, 6.118, 11.586], [5.263, 8.869, 7.893], [9.729, 2.78, 11.089], [9.288, 0.194, 10.661], [6.665, 4.502, 9.041], [1.764, 9.144, 12.839], [1.785, 2.928, 9.462], [0.81, 10.486, 6.354], [6.383, 0.874, 12.958], [8.231, 9.89, 6.488], [-0.276, 6.707, 15.9], [5.203, 7.305, 11.035], [1.939, 5.039, 13.71], [0.926, 9.763, 14.119], [0.596, 0.721, 8.74], [4.876, 3.119, 12.608], [8.941, 6.162, 16.831], [3.448, 6.298, 5.88], [4.139, 8.991, 5.589], [5.72, 8.222, 12.269], [3.702, 0.729, 11.619], [7.613, 2.122, 9.852], [2.056, 1.378, 9.058], [7.177, 8.081, 18.413], [9.355, 8.164, 10.066], [5.328, 0.418, 11.761], [6.499, 6.86, 10.201], [2.86, 2.423, 18.379], [9.867, 4.34, 10.641], [3.567, 2.275, 12.1], [1.498, 8.148, 5.46], [10.365, 4.466, 9.047], [8.619, 1.612, 11.0], [6.758, 9.815, 5.829], [2.825, 8.132, 7.67], [6.344, 3.121, 9.816], [8.307, 6.558, 8.34], [2.994, 7.885, 6.063], [4.184, 8.142, 10.089], [2.96, 10.2, 12.603], [-0.079, 3.013, 15.853], [8.932, 0.849, 6.879], [10.134, 6.106, 14.389], [9.318, 9.075, 5.562], [3.603, 5.219, 7.14], [0.397, 2.699, 7.132], [4.455, 2.186, 7.527], [5.073, 0.924, 6.69], [5.795, 3.446, 11.301], [0.147, 4.975, 11.923], [5.297, 2.321, 8.926], [10.45, 8.149, 7.669], [1.056, 3.74, 8.241], [2.357, 7.668, 13.017], [9.045, 8.014, 8.499], [8.076, 9.159, 7.921], [1.67, 6.471, 24.236], [5.114, 7.164, 17.31], [8.665, 6.471, 24.233], [8.707, 9.467, 18.847], [5.369, 9.978, 16.66], [3.373, 6.598, 20.11], [10.1, 3.012, 19.27], [6.755, 1.392, 20.202], [8.658, 3.662, 24.292], [1.664, 1.221, 24.242], [-0.084, 2.513, 23.87], [-0.08, 1.259, 22.286], [8.807, 4.378, 18.381], [8.672, 10.35, 22.773], [8.67, 1.222, 24.244], [-0.085, 3.985, 22.484], [3.417, 7.761, 23.868], [5.7, 2.162, 13.643], [5.122, 7.804, 20.106], [5.167, 8.911, 24.295], [7.01, 6.801, 20.178], [5.163, 1.22, 24.229], [1.566, 9.198, 18.87], [6.925, 1.254, 22.286], [1.668, 5.098, 22.765], [6.947, 5.488, 18.502], [1.656, 5.321, 20.657], [3.444, 4.977, 18.842], [5.429, 4.093, 18.981], [5.092, 10.551, 20.572], [8.662, 5.096, 22.766], [6.903, 6.507, 22.286], [-0.112, 6.781, 20.171], [3.383, 1.303, 20.051], [-0.155, 1.418, 15.611], [5.16, 5.101, 22.769], [1.67, 3.663, 24.293], [2.931, 7.662, 18.351], [1.667, 8.913, 24.294], [8.645, 8.033, 20.467], [1.726, 10.519, 20.535], [4.997, 2.553, 20.196], [6.922, 9.231, 22.483], [8.66, 10.92, 20.578], [5.162, 6.469, 24.247], [5.07, 3.105, 17.288], [3.405, 1.252, 22.281], [7.315, 3.057, 19.233], [5.168, 10.342, 22.765], [5.16, 3.661, 24.293], [1.666, 7.85, 20.447], [3.418, 9.228, 22.476], [0.068, 5.394, 18.702], [3.412, 2.512, 23.862], [1.535, 3.961, 19.067], [3.414, 3.975, 22.468], [3.497, 10.294, 18.434], [6.916, 7.76, 23.87], [-0.08, 9.231, 22.473], [-0.078, 6.508, 22.281], [6.91, 3.981, 22.474], [0.052, 1.381, 20.23], [-0.08, 7.765, 23.864], [1.669, 10.349, 22.767], [3.421, 6.504, 22.284], [5.342, 9.171, 18.609], [9.898, 8.27, 15.709], [9.125, 3.462, 16.705], [6.913, 2.515, 23.864], [8.672, 8.911, 24.296], [8.64, 5.433, 20.546], [6.879, 10.535, 18.777], [1.235, 3.412, 16.779], [3.505, 10.284, 16.489], [4.455, 4.377, 13.458], [3.243, 6.908, 16.451], [1.501, 9.988, 16.856], [7.074, 8.077, 15.343], [3.385, 4.896, 16.108], [6.7, 10.254, 14.09], [3.361, 3.071, 16.561], [7.541, 6.313, 13.193], [6.908, 9.85, 15.791], [1.762, 2.557, 20.54], [8.488, 10.129, 16.596], [-0.162, 8.143, 18.6], [5.281, 5.358, 20.639], [7.275, 7.98, 13.328], [-0.08, 10.63, 18.712], [3.342, 1.39, 15.732], [0.024, 10.056, 15.73], [6.866, 6.569, 16.623], [6.476, 5.142, 15.798], [8.751, 8.848, 12.507], [3.468, 6.031, 13.307], [3.234, 8.647, 15.845], [4.321, 6.784, 14.73], [-0.069, 3.574, 14.328]]}, "run_times": ["melt and quench of 2 cells with the learned potential PET-MAD, 64 runs (170 atoms): 2,141 to 6,332 s each on 4 vCPUs (AMD EPYC, Intel Xeon).", "r²SCAN relaxation, 128 runs (170 atoms): 119 to 1,205 s each on 16 vCPUs (AMD EPYC, Intel Xeon).", "HSE06 single point, 4 runs (170 atoms): 407 to 812 s each on 16 vCPUs (AMD EPYC)."]}